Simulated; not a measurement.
{"formula": "Ni7Ga", "space_group": "Fm-3m", "property": "Bader charges", "method": {"name": "r²SCAN, with Bader's analysis of the density", "program": "our DFT code", "known_error": "In our tests on over 100 crystals, our DFT code's and VASP's mean charges of an element differed by 0.01 e in the median, and by about 0.3 e at most, in perchlorates, where our DFT code's match a calculation with all the electrons."}, "notes": ["Sites are numbered by element in the order of the structure's list, and are given only where an element's atoms differ by 0.05 e or more.", "A Bader charge is not an oxidation state: in a salt it's usually smaller, and in an alloy it also counts how the atoms share the space.", "Our own script averages the atoms' charges, and gives any maximum of the density on a bond between two like atoms of a non-metal or metalloid to those atoms.", "Electrons between the atoms, as in an electride, count as an atom's unless the density has a maximum there.", "The remaining notes are on the crystal's structure and ground state.", "r²SCAN can give a metal moments that are too large, or that the real one lacks, and can choose the wrong order."], "values": {"mean_charges_e": {"Ni": -0.06, "Ga": 0.44}, "charges_of_unlike_sites_e": {"Ni1": 0.01, "Ni2": -0.08}, "mean_basin_volumes_Å3": {"Ni": 10.8, "Ga": 10.7}}, "structure": {"cell": {"a": 7.019}, "sites": [["Ni", "4a", 0, 0, 0], ["Ni", "24d", 0, 0.25, 0.25], ["Ga", "4b", 0.5, 0.5, 0.5]], "relaxed_in": "r²SCAN", "starting_structure": "a calculated one from the Alexandria database"}, "ground_state": {"method": "r²SCAN", "program": "our DFT code", "energy_above_hull_meV_per_atom": 17, "magnetic_order": "ferromagnetic"}, "run_times": {"this_property": ["Our DFT code, r²SCAN single point with Bader charges (8 atoms, 1,024 k-points, spin-polarised): 49 s on 4 vCPUs (AMD EPYC)."]}}